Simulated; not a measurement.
{"formula": "Er3Au3Sb4", "space_group": "I-43d", "property": "Mössbauer parameters", "of": {"nucleus": "121Sb"}, "method": {"name": "r²SCAN", "program": "our DFT code", "known_error": "In our tests its isomer shifts missed 16 measured ones by 0.5 mm/s on average, and its quadrupole couplings missed 83 measured ones of various elements, three of them Sb's, by 10% in the median."}, "notes": ["The parameters are for atoms at rest. Velocities are for the γ ray of 37.13 keV. The coupling is eQVzz, for the ground level's tabulated quadrupole moment Q of −543 mb (Stone, IAEA, INDC(NDS)-0833, 2021).", "The isomer shift is against InSb, from the density at the nucleus by a straight line that is fitted to the measured shifts of 16 sites. In our tests that line put InSb itself at +0.47 mm/s, and not at zero. How well it ranks similar crystals hasn't been tested. Any hyperfine field from the 4f moments of Er is left out.", "Spin–orbit coupling is left out, which can move the gradients at and beside Au and Sb. In our tests it moved some heavy elements' by next to nothing, and Bi's in Bi₂Se₃ by over half.", "The remaining notes are on the crystal's structure and ground state.", "Er is calculated as trivalent, with its 4f electrons held in the core, so their moment and levels are left out. Its PAW file is pslibrary's, regenerated with an added f projector that was set by agreement with VASP.", "With spin–orbit coupling a gap in r²SCAN is usually too narrow, so it needn't be nearer the real one than the gap without.", "The ground state's values with spin–orbit coupling are our DFT code's without it, plus the changes that VASP finds in r²SCAN, since our DFT code can't add it with our PAW files that hold 4f electrons in the core."], "caution": "The crystal's structure or ground state is in some doubt; see the notes after the results.", "structure": {"cell": {"a": 9.832}, "sites": [["Er", "12a", 0.375, 0, 0.25], ["Au", "12b", 0.875, 0, 0.25], ["Sb", "16c", 0.0881, 0.0881, 0.0881]], "relaxed_in": "r²SCAN", "starting_structure": "a calculated one from the Materials Project"}, "values": {"sites": {"Sb": {"isomer_shift_mm_per_s": 0.48, "quadrupole_coupling_mm_per_s": 9.62, "Vzz_1e21_V_per_m2": -21.9, "asymmetry": 0, "Vzz_axis": "along ⟨111⟩"}}}, "ground_state": {"method": "r²SCAN", "program": "our DFT code", "energy_above_hull_meV_per_atom": 0, "magnetic_order_without_4f_moments": "none"}, "notes_on_the_results": {"notes": ["By Löwdin's projections, Sb's valence shell holds 1.64 s and 3.79 p electrons, of which the p orbital along the axis of Vzz holds 1.39 electrons, and the two across it 1.20 each on average. These counts move charge from anions to cations, so they compare only between sites with like neighbours, and to about 0.03 electron. In our tests an imbalance of under 0.2 electron followed the gradient poorly. In a few test crystals an s electron was worth about −19 mm/s of shift, and a p electron +1.", "The remaining notes are on the crystal's structure and ground state.", "The ground state's band edges weren't searched for again with spin–orbit coupling, so its gap with that may be too wide.", "Without spin–orbit coupling, a narrow gap in r²SCAN of a compound of Sb, Te, Hg or Tl can be too wide as well as too narrow."]}, "run_times": {"this_property": ["Our DFT code, r²SCAN single point with electric field gradients (20 atoms, 5×5×5 k-mesh): 44 s on 4 vCPUs (AMD EPYC).", "Our DFT code, r²SCAN single point (20 atoms, 5×5×5 k-mesh): 58 s on 4 vCPUs (AMD EPYC).", "Together these used 6.8 vCPU-minutes."]}}